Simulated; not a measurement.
{"formula": "Ba3Mn2S7", "space_group": "I4/mmm", "property": "lattice thermal conductivity", "of": {"temperature_K": 600}, "method": {"name": "the phonons' Boltzmann equation with three-phonon, four-phonon and isotope scattering but none by electrons or spins, and wave-like tunnelling between branches, on forces from r²SCAN", "program": "The DFT code, phono3py 4.13 and FourPhonon 1.3, with our own scripts for the force constants", "known_error": "In our tests near 300 K, some in PBEsol, crystals that were too anharmonic for this method or had imaginary modes came out at 0.3 to 4 times the measured value."}, "notes": ["The crystal is taken as perfectly ordered, and any mixing of its elements on one kind of site, as in a solid solution, would usually lower the conductivity, and greatly if their masses differ widely.", "An element's sites are numbered in the order in which the structure lists them.", "The supercells' electrons are smeared by 0.2 eV, which weakens any anomaly that comes from the Fermi surface.", "Wavevectors q are in the reciprocal axes of the conventional cell.", "The remaining notes are on the crystal's structure and ground state.", "Without a U, r²SCAN can turn an insulating sulfide or selenide with moments into a metal, as r²SCAN did GaV₄S₈ in our tests, though most such metals had no gap in HSE06 either.", "r²SCAN can give a metal moments that are too large, or that the real one lacks, and can choose the wrong order."], "caution": "Some of these results are doubtful; see the notes after them.", "values": {"conductivity_W_per_m_K": null}, "structure": {"cell": {"a": 4.768, "c": 24.994}, "sites": [["Ba", "2a", 0, 0, 0], ["Ba", "4e", 0, 0, 0.1793], ["Mn", "4e", 0, 0, 0.3991], ["S", "2b", 0, 0, 0.5], ["S", "4e", 0, 0, 0.3059], ["S", "8g", 0, 0.5, 0.0916]], "relaxed_in": "r²SCAN", "starting_structure": "a calculated one from the Alexandria database"}, "ground_state": {"method": "r²SCAN", "program": "dft", "energy_above_hull_meV_per_atom": 80, "magnetic_order": "ferromagnetic", "kind_of_order_is_decided_in_this_method": false}, "notes_on_the_results": {"notes": ["The conductivity isn't settled, since in displacements as large as thermal motion's at 600 K the cubic forces are 35.4% of the harmonic ones, and we trust force constants of the lattice at rest only up to 30%. The fitted force constants give no imaginary phonon.", "Its phonons' widths are on average 17.3% of their frequencies, counting none as over 100%, where we trust this perturbation theory only up to 8%. Without four-phonon scattering, whose calculated rates are unsure once they are so high, the mean width would be 9.7%. The solution itself came to 0.56 W/(m K), as a mean over directions. That and the figures below may be far off, and count as no values. In our tests, crystals that were too anharmonic mostly came out at 0.4 to 0.9 times their measured conductivities, but CuI at 4 times. The force constants were fitted to the forces in 76 randomly displaced supercells, without the long-range forces of Born charges, which need a gap.", "By direction, the solution came to 0.64 W/(m K) in the plane of a and b, and 0.39 along c.", "The forces are those of the ferromagnetic state that was calculated, at 0 K. Heat that the spins carry is left out, and so is their scattering of phonons. That scattering would lower the lattice's part, above all where the spins are disordered. In r²SCAN the crystal has no gap, or one of under 0.1 eV. Heat that electrons carry, which is most of a good metal's, is left out, and so is their scattering of phonons. In our test, InAs, InSb and black phosphorus, whose calculated gaps are under 0.1 eV, came within 13% of their measured conductivities. Cu, TiC and θ-TaN came within 15% of the lattice's part in published calculations that have that scattering, but W was 4 times as high. Al was about 2 to 3.5 times as high as published even without it. TiN, HfN, TaC and NbC, which were checked for their high values, were 4 to 9 times as high as published lattice parts.", "The heat capacity is 1.73 MJ/(m³ K). In displacements as large as classical thermal motion's, the cubic forces are 35% of the harmonic ones. The strongest bonds set that figure, which says little of a loosely held atom. Over all the modes, most of which carry little heat, the phonons' widths are on average 17.3% of their frequencies, and would be 9.7% without four-phonon scattering. Four-phonon collisions make 19% of the scattering of those that carry the heat.", "Half of the heat is carried by phonons below 49 cm⁻¹, and nine tenths below 193, in a spectrum that reaches 316. Half is carried by free paths of over 2.1 nm, in modes that hold 2.0% of the heat capacity. Half is carried by phonons that are faster than 1.9 km/s, and half by those that live longer than 1.1 ps. These medians follow whichever modes still carry the heat, so more scattering can raise them.", "By frequency, in steps of 25 cm⁻¹ from zero, the shares of the heat are 21, 30, 18, 3, 5, 3, 7, 6, 2 and 3%, with 2% above 250. By branch, counted from the lowest at each wavevector, the first 6 carry 23, 16, 15, 5, 5 and 2%, and the other 30 together 34%.", "These are the 8 modes with the largest shares of the heat on this mesh of 726 wavevectors, each with its number of equivalent wavevectors, its frequency, speed and lifetime, and their joint share: branch 3 at q = (1/11, 0, 1/3), ×8, 33 cm⁻¹, 3.9 km/s, 4.4 ps, 5.2%; branch 1 at q = (1/11, 0, 0), ×4, 14 cm⁻¹, 2.2 km/s, 14 ps, 3.3%; branch 1 at q = (1/11, 0, 1/3), ×8, 18 cm⁻¹, 2.3 km/s, 7.5 ps, 3.2%; branch 2 at q = (1/11, 0, 0), ×4, 16 cm⁻¹, 2.5 km/s, 9.3 ps, 2.8%; branch 3 at q = (1/11, 0, 0), ×4, 28 cm⁻¹, 4.0 km/s, 3.5 ps, 2.8%; branch 3 at q = (1/11, 1/11, 1/3), ×8, 42 cm⁻¹, 3.5 km/s, 2.6 ps, 2.2%; branch 1 at q = (0, 0, 1/3), ×2, 9 cm⁻¹, 1.9 km/s, 38 ps, 2.1%; branch 2 at q = (0, 0, 1/3), ×2, 9 cm⁻¹, 1.9 km/s, 38 ps, 2.1%. The modes nearest Γ also stand for the longer waves that the mesh misses, so their shares, and those of the lowest frequencies, depend on the mesh. The four-phonon rates are sampled at random, so the lifetime and share of a mode that is scattered mostly that way can be far off.", "It would be 19% higher without four-phonon scattering, the same with one isotope of each element, and the same by relaxation times, which treat every collision as resisting the flow. Tunnelling between modes gives 39% of it, or 0.22 W/(m K), which is left out of the shares of the heat above. Our own correction for the longest sound waves, which phono3py's mesh samples poorly, gives 7% of the conductivity. In grains of 100 nm, whose walls scatter every phonon, it is 0.53 W/(m K), or 95% as much. That includes 0.22 W/(m K) of tunnelling, which was calculated again with the walls' scattering added to the modes' widths. Of the heat in those grains, tunnelling aside, half is carried below 54 cm⁻¹ and nine tenths below 195, and the lowest three branches carry 51%. With tunnelling, the conductivity within such a grain is 0.61 W/(m K) along a, 0.61 along b and 0.36 along c. Tunnelling isn't calculated again for the mean values without four-phonon scattering and with one isotope of each element, but is held at 0.22 W/(m K).", "By the fitted force constants, the lowest optical mode at Γ is 45 cm⁻¹, moving the atoms mostly perpendicular to c, with 60% of its kinetic energy on Ba (60% on Ba2), 22% on S (12% on S3 and 10% on S2) and 17% on Mn; and the lowest mode of the waves that double the cell, at the zone-boundary point q = (0, 0, 1), is 22 cm⁻¹, moving the atoms mostly perpendicular to c, with 56% of its kinetic energy on Ba (29% on Ba1 and 27% on Ba2), 31% on S (19% on S3) and 13% on Mn. Under 40 cm⁻¹ the fit can be off by tens of cm⁻¹, and can hide a weak instability. A mode can be low because its atoms are heavy, so these shares needn't show which atom is held most loosely.", "At 600 K its phonons are strongly damped. Heat then also shifts their frequencies, which is left out, and can change the value by a third or more.", "A separate calculation of its harmonic spectrum, by frozen waves, found no imaginary mode at its own wavevectors.", "The remaining notes are on the crystal's structure and ground state.", "The magnetic order is undecided, since the lowest states are too close to rank with confidence."]}, "run_times": {"this_property": ["Drawing of randomly displaced supercells: 1 s on 4 vCPUs (AMD EPYC).", "r²SCAN single point, 80 runs (spin-polarised): from 14 s (36 atoms, 24 k-points) to 4.0 min (60 atoms, 48 k-points) on 16 vCPUs, summing to 94 min.", "phono3py and FourPhonon, phonon Boltzmann transport with three-phonon scattering and randomly sampled four-phonon processes, after a fit of force constants to given forces (12 atoms, 726 three-phonon q-points): 4.1 min on 16 vCPUs (Intel Xeon).", "Together these used 26 vCPU-hours."]}}